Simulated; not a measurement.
{"formula": "HgCr2S4", "space_group": "Fd-3m", "property": "relaxed structure and ground state", "method": {"name": "PBE", "program": "dft", "in_general": "The crystal is relaxed with density functional theory in a plane-wave PAW code, using PBE, a GGA functional, with spin. DFT starts from a learned potential's guess (PET-MAD or PET-OMat) where that lies near the starting structure, and from the starting structure too where the guess goes far. A few collinear magnetic orders are tried wherever a moment survives, and the relaxation keeps the starting symmetry unless such an order lowers it. All this is at 0 K, for perfectly ordered crystals, without zero-point energy, spin–orbit coupling, a Hubbard U or long-range dispersion forces.", "caveats": ["The ground state's runs didn't search the filling of the open d or f shell, so a state of lower energy, perhaps with a gap, may have been missed."]}, "values": {"volume_Å3_per_atom": 19.68, "density_g_per_cm3": 5.22, "formation_energy_eV_per_atom": -0.582, "band_gap_eV": 0.0, "magnetic_order": "ferromagnetic", "net_spin_moment_μB_per_formula_unit": 6.0, "largest_atomic_spin_moment_μB": 2.71}, "structure": {"origin_choice": 2, "cell": {"a": 10.33}, "sites": [["Hg", "8a", 0.125, 0.125, 0.125], ["Cr", "16d", 0.5, 0.5, 0.5], ["S", "32e", 0.2669, 0.2669, 0.2669]], "relaxed_in": "PBE", "starting_structure": "a calculated one from the Materials Project", "before_relaxation": {"space_group": "Fd-3m", "origin_choice": 2, "cell": {"a": 10.3}, "sites": [["Hg", "8a", 0.125, 0.125, 0.125], ["Cr", "16d", 0.5, 0.5, 0.5], ["S", "32e", 0.2659, 0.2659, 0.2659]]}}, "notes_on_the_results": {"notes": ["Relaxed HgCr₂S₄: space group Fd-3m, 14 atoms in the primitive cell, 19.68 Å³ per atom, 5.22 g/cm³", "Neighbours: Hg has 4 S at 2.54 Å [HgS₄ tetrahedron]. Cr has 6 S at 2.42 Å [CrS₆ octahedron, angles 81 to 99°]. S has 3 Cr at 2.42 Å and 1 Hg at 2.54 Å. The shortest Cr–Cr distance is 3.65 Å.", "Formation energy: −0.582 eV per atom, from bcc Hg (space group Im-3m; PBE puts this form 12 meV per atom lower than α-Hg), antiferromagnetic bcc Cr (space group Im-3m) and orthorhombic S₈ (space group Fddd).", "Magnetism: ferromagnetic, with a net moment of 6.00 μB per formula unit (μ₀M = 0.507 T). The moments within atomic spheres, whose radii are about 0.4 of each atom's shortest bond and so grow with it, are Cr 2.71, S −0.05 μB.", "This is the lowest state found from five collinear starts. On the structure relaxed from parallel spins, rougher runs with fewer k-points give the states these energies in meV per Cr, by the share of Cr–Cr pairs that are opposed: parallel, 0; 1/3 at 3.65 Å and 2/3 at 6.33 Å, +8.2; 2/3 at 3.65 Å and 1/3 at 6.33 Å, +35; 2/3 at 3.65 Å and 2/3 at 6.33 Å, +46. With each relaxed and with the full k-points, the best other state lies 7.2 meV per Cr higher. The gap depends on that small lead: on the k-points of the final runs in PBE, the opposed order at +7.2 meV per Cr has a gap of about 0.8 eV, where this one has none. The list leaves out the state without moments, which lies at +1381.", "Band gap (PBE): none, as the valence and conduction bands overlap, by at least 0.21 eV. The density of states at the Fermi level, averaged over about 0.1 eV, is 0.02 per eV per atom. Its spin polarisation is 65%, in favour of the majority spin. It only just counts as a half-metal: the majority spin has a gap of 0.84 eV, with the Fermi level 0.13 eV above the gap's lower edge. But the average reaches an edge of that gap, so the polarisation isn't a half-metal's 100% in the other spin, and the crystal may only be near one."]}, "run_times": {"this_calculation": ["PBE single point, 9 runs: from 6 s (14 atoms, 5×5×5 k-mesh, light settings) to 32 s (28 atoms, 64 k-points, spin-polarised, light settings) on 4 vCPUs (Intel Xeon), summing to 2.5 min.", "PBE single point (28 atoms, 216 k-points, spin-polarised): 16 s on 16 vCPUs (AMD EPYC).", "PBE relaxation, 2 runs (spin-polarised): 6 s (14 atoms, 5×5×5 k-mesh, 5 steps) and 9 s (28 atoms, 36 k-points, 4 steps) on 16 vCPUs (AMD EPYC).", "PBE single point with band energies, 2 runs (14 atoms, 432 k-points, spin-polarised): 10 s (bands at 109 k-points) and 13 s (bands at 47 k-points) on 16 vCPUs.", "PBE single point with band energies, 2 runs (14 atoms, 432 k-points, spin-polarised): 16 s (bands at 9 k-points) and 19 s (bands at 12 k-points) on 4 vCPUs (Intel Xeon).", "Together these used 27 vCPU-minutes."]}}